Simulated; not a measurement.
{"formula": "Mg14FeCrO16", "space_group": "Pmmm", "property": "orbital make-up of the electronic states", "method": {"name": "r²SCAN+U (U = 2.5 eV on Fe and 1 eV on Cr), with Löwdin's projections of the states", "program": "our DFT code", "known_error": "In our tests on eleven compounds of Cr to Ni, VASP's U, which acts on other orbitals than our DFT code's, gave the d states 1 to 9 points more of the valence edge, in one made the lowest empty state another band's, and moved the d states' centre up by up to 0.4 eV and the anion's p down by up to 0.6 in the five where those were compared, while another choice of orbitals often changes a share by 10 to 60% of itself."}, "notes": ["Our DFT code projects the states on free atoms' orbitals, made orthogonal by Löwdin's method, and our own script averages over energy, so counts and shares are approximate.", "A shell's centre is the mean energy of the middle 80% of its filled states, over all its element's atoms, and its marks are the means around their 10% and 90% points. Its count includes its share of the bonds, so a formally empty shell has one too.", "What a shell has below the lowest energy that is counted, as in the 2s bands of N, O and F, is left out, so its count can be short.", "Energies are from the valence-band top, and states are counted down to −12 eV. A shell may have gaps between its marks, so its centre is a mean and needn't be a level. Weight in a distant band can pull a mark far out, and the centre too.", "The U lowers the filled states of the shell that it acts on and raises the empty ones, so these figures depend on its size.", "The shares of the highest filled and the lowest empty state are means over any states that are degenerate with them. Those within 0.3 eV can differ, since a flatter band nearby can outweigh that state.", "The rest of the states lies in shells that aren't named, such as most elements' outer s, or in no orbital, as between the atoms. Most metals' empty p shells aren't projected on, so their neighbours' counts and shares take in part of that weight.", "The remaining notes are on the crystal's structure and ground state.", "In our tests on oxides, the gap in r²SCAN with a U missed measured ones by 0.5 eV on average, and was about as often too wide as too narrow.", "r²SCAN+U can choose the wrong magnetic order, or give one to a crystal that really has none.", "With a U, an order of the d orbitals can distort a crystal far more than it really does."], "caution": "The crystal's structure or ground state is in some doubt; see the notes after the results.", "values": {"filled_shells": {"Fe 3d": {"electrons_per_atom": 6.2, "centre_eV": -4.98, "lower_mark_eV": -7.9, "upper_mark_eV": -1.9}, "Cr 3d": {"electrons_per_atom": 4.5, "centre_eV": -2.69, "lower_mark_eV": -6.8, "upper_mark_eV": -0.2}, "O 2p": {"electrons_per_atom": 5.5, "centre_eV": -5.68, "lower_mark_eV": -7.6, "upper_mark_eV": -4.3}}, "shares_within_0.3_eV_of_the_valence_band_top_percent": {"Cr 3d": 72, "O 2p": 21, "the rest": 7}, "shares_within_0.3_eV_of_the_conduction_band_bottom_percent": {"Fe 3d": 46, "Cr 3d": 37, "O 2p": 9, "the rest": 7}, "shares_of_the_highest_filled_state_percent": {"Cr 3d": 71, "O 2p": 23, "the rest": 6}, "shares_of_the_lowest_empty_state_percent": {"Cr 3d": 73, "O 2p": 11, "Fe 3d": 1, "the rest": 15}}, "structure": {"cell": {"a": 4.223, "b": 8.365, "c": 8.571}, "sites": [["Mg", "1a", 0, 0, 0], ["Mg", "1g", 0, 0.5, 0.5], ["Mg", "2o", 0.5, 0.2493, 0], ["Mg", "2p", 0.5, 0.2499, 0.5], ["Mg", "2s", 0.5, 0, 0.2505], ["Mg", "2t", 0.5, 0.5, 0.254], ["Mg", "4u", 0, 0.2507, 0.2508], ["Fe", "1c", 0, 0, 0.5], ["Cr", "1e", 0, 0.5, 0], ["O", "1b", 0.5, 0, 0], ["O", "1d", 0.5, 0, 0.5], ["O", "1f", 0.5, 0.5, 0], ["O", "1h", 0.5, 0.5, 0.5], ["O", "2m", 0, 0.2526, 0], ["O", "2n", 0, 0.2481, 0.5], ["O", "2q", 0, 0, 0.241], ["O", "2r", 0, 0.5, 0.2651], ["O", "4v", 0.5, 0.2501, 0.2498]], "relaxed_in": "r²SCAN+U (U = 2.5 eV on Fe and 1 eV on Cr)", "starting_structure": "a calculated one from the Materials Project"}, "ground_state": {"method": "r²SCAN+U", "program": "our DFT code", "energy_above_hull_meV_per_atom": 59, "magnetic_order": "antiferromagnetic"}, "notes_on_the_results": {"notes": ["The remaining notes are on the crystal's structure and ground state.", "The crystal's relaxation began in space group P4/mmm with 32 atoms in the primitive cell, and didn't keep that symmetry.", "The lowest calculated mixture of competing phases rests on the fitted energy of Fe, with which that metal's compounds are usually off by 0.1 eV for each of its atoms, and seldom by over 0.3. Alloys and other metal-rich compounds of Fe are left out in r²SCAN+U, and one of them might lower the mixture.", "The electrons with a U may settle in several states, and this is the lowest that a search found in this cell."]}, "run_times": {"this_property": ["Our DFT code, r²SCAN+U single point with density of states (64 atoms, 3×3×3 k-mesh, 7×7×7 k-mesh for the density of states, spin-polarised): 6.4 min on 16 vCPUs (Intel Xeon)."]}}